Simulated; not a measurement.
{"formula": "FePt3", "space_group": "I4/mmm", "property": "magnetocrystalline anisotropy and orbital moments", "method": {"name": "r²SCAN with spin–orbit coupling, in the projected form, by second variation, summed by tetrahedra", "program": "dft", "known_error": "On 20 ferromagnetic metals in our tests, given their measured structures and orders, it had the measured easy direction for 16 and the anisotropy constant within a factor of two for 10, but another order can reverse its sign. r²SCAN has no unique form for spins that can tilt. On 60 random magnets with small cells, in the DFT code but with smearing, older PAW data and coarser k-meshes, the spin–orbit part in its multicollinear form, which we trust less, differed from the projected form's by a median of 21%, and had the other sign for 6. In the projected form, second variation came within 10% of self-consistent runs for 56 of the 58 of those that had both."}, "notes": ["With so heavy an element, second variation can be a third off a self-consistent result.", "The anisotropy is for 0 K, and includes the dipolar energy. We haven't tested the orbital moments against measurements.", "An element's sites are numbered as they come in the structure.", "The remaining notes are on the crystal's structure and ground state.", "r²SCAN puts the magnetic metals Cr, Fe and Co too low in energy beside many of their compounds, so one that has been made can seem unstable, most of all where that element is among its competing phases.", "r²SCAN can give a metal moments that are too large, or that the real one lacks, and can choose the wrong order."], "values": {"anisotropy_constant_MJ_per_m3": -6.09, "anisotropy_energy_meV_per_magnetic_atom": -2.2, "easy_plane_at_right_angles_to": "c", "direction_is_clear_of_the_k_point_error": true, "field_that_turns_it_out_of_the_plane_T": 18, "spin_magnetisation_T": 0.85, "orbital_moments_μB": {"spins along c": {"Fe": 0.091, "Pt1": 0.035, "Pt2": 0.061}, "spins along a": {"Fe": 0.081, "Pt1": 0.048, "Pt2": 0.069}}}, "measured": ["Measured on FePt3 (chemically disordered, Fm-3m): magnetic anisotropy constant 0.006 MJ/m³ (film, uniaxial Ku, disordered by ion irradiation).", "Measured on Fe0.25Pt0.75 (alloy, Fm-3m): saturation moment per atom 0.94 μB (4.2 K, magnetization).", "Measured on Pt3Fe (disordered, Fm-3m): saturation moment per atom 1 μB (disordered by plastic deformation, 24.9 at.% Fe).", "Measured on FePt3 (disordered fcc, Fm-3m): saturation moment per atom 1 μB (disordered by cold working, low temperature)."], "structure": {"cell": {"a": 3.895, "c": 7.754}, "sites": [["Fe", "2a", 0, 0, 0], ["Pt", "2b", 0, 0, 0.5], ["Pt", "4d", 0, 0.5, 0.25]], "relaxed_in": "r²SCAN", "starting_structure": "a calculated one from the Alexandria database"}, "ground_state": {"method": "r²SCAN", "program": "dft", "energy_above_hull_meV_per_atom": 47, "magnetic_order": "ferromagnetic"}, "notes_on_the_results": {"notes": ["Spin–orbit coupling is added to the collinear state by second variation. In r²SCAN the spin moments within atomic spheres are Fe 3.49, Pt1 0.28, Pt2 0.35 μB. The magnetic atoms are taken to be those of Fe.", "The spins lie in the plane at right angles to c. Along c they cost 2.23 meV per magnetic atom more, so K = −6.09 MJ/m³, to within about 0.73 from the k-points and how they are summed.", "In meV per magnetic atom, the energy along a less that along c is made of −1.69 from spin–orbit coupling in second variation with smearing, −0.53 from removing the smearing and −0.01 from the dipolar fields between the atoms (without a sample's shape). Half the change in each element's spin–orbit energy is Fe −0.15, Pt −1.82. That splits what two elements cause together equally between them, and would add up to the first part if second order were exact.", "Orbital moments are means over a site's atoms, projected on orthogonalised (Löwdin) atomic orbitals, in second variation, and positive where parallel to the atom's spin.", "As a magnet it has no easy axis, and so no magnetic hardness.", "The dipolar part is summed over the spin density of the run without spin–orbit coupling. It leaves out each atom's field on itself, taking an atom to be all the points that lie nearest to it.", "In its projected form, r²SCAN sees the spin density only along the direction that is being tested, so a tilt of the spins away from that direction has no exchange field.", "The finest k-mesh has 16,200 points. The directions' energies are summed on it by tetrahedra, which have no smearing but converge more slowly with the k-mesh. The density, the spin and orbital moments and the elements' shares have a Gaussian smearing of 0.1 eV. The PAW data and the cutoff, of 627 eV, are the defaults of the DFT code.", "The remaining notes are on the crystal's structure and ground state.", "The crystal lies 47 meV per atom above another structure of this formula, a measured one (COD 9013737) in space group Pm-3m."]}, "run_times": {"this_property": ["r²SCAN single point (4 atoms, 600 k-points, spin-polarised): 15 s on 4 vCPUs (Intel Xeon).", "NumPy and SciPy, dipolar sum over the spin density: 2 s on 4 vCPUs (Intel Xeon).", "r²SCAN single point with force-theorem magnetic anisotropy, continued from the converged state, 2 runs (4 atoms, 600 k-points, spin-polarised): 95 s (4,800-point k-mesh for the non-self-consistent bands) and 3.7 min (16,200-point k-mesh for the non-self-consistent bands) on 4 vCPUs (Intel Xeon).", "Together these used 22 vCPU-minutes."]}}